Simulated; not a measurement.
{"formula": "HgGaSBr", "space_group": "P3m1", "property": "effective masses", "method": {"name": "r²SCAN+rVV10 without spin–orbit coupling or phonons, as the bare bands' conductivity masses, averaged over each edge's carriers at 300 K", "program": "The DFT code and BoltzTraP2 26.3.1", "known_error": "In our tests against HSE06 with spin–orbit coupling, r²SCAN's mean masses were 8% off for the electrons of 12 semiconductors and 13% off for the holes of nine, which were mostly too light."}, "notes": ["A carrier's mass is the harmonic mean over directions.", "The distance to the next band is the least at one k-point, among the states within 0.1 eV of the edge.", "Coordinates of k are in the reciprocal axes of the conventional cell.", "The remaining notes are on the crystal's structure and ground state.", "Without spin–orbit coupling, a narrow gap in r²SCAN+rVV10 of a compound of Sb, Te, Hg or Tl can be too wide as well as too narrow."], "caution": "The crystal's structure or ground state is in some doubt; see the notes after the results.", "values": {"electron_mass_mₑ": 0.24, "electron_masses_by_direction_mₑ": {"in the ab plane": 0.23, "along c": 0.28}, "electron_density_of_states_mass_mₑ": 0.24, "effective_density_of_conduction_states_at_300_K_per_cm3": 2.9e+18, "conduction_bottom_at": "A", "distance_to_the_next_conduction_band_eV": 2.48, "hole_mass_mₑ": 0.62, "hole_masses_by_direction_mₑ": {"in the ab plane": 0.5, "along c": 1.3}, "hole_density_of_states_mass_mₑ": 1.0, "effective_density_of_valence_states_at_300_K_per_cm3": 2.5e+19, "valence_top_at": "near k = (0.32, 0.34, 0.5)", "distance_to_the_next_valence_band_eV": 2.25}, "structure": {"cell": {"a": 3.641, "c": 9.265}, "sites": [["Hg", "1a", 0, 0, 0], ["Ga", "1b", "1/3", "2/3", 0.4375], ["S", "1c", "2/3", "1/3", 0.3293], ["Br", "1b", "1/3", "2/3", 0.682]], "relaxed_in": "r²SCAN+rVV10", "starting_structure": "a calculated one from the Alexandria database"}, "ground_state": {"method": "r²SCAN+rVV10", "program": "dft", "energy_above_hull_meV_per_atom": 64, "magnetic_order": "none"}, "notes_on_the_results": {"notes": ["The remaining notes are on the crystal's structure and ground state.", "The crystal's relaxation moved far from the starting structure.", "The crystal's relaxation began in space group Cm with 4 atoms in the primitive cell, and ended within 0.03 Å of the higher symmetry of space group P3m1."]}, "run_times": {"this_property": ["r²SCAN+rVV10 single point with band energies, 6 runs (4 atoms, 98 k-points): from 8 s (bands at 1 k-point) to 21 s (bands at 288 k-points) on 4 vCPUs, summing to 93 s.", "BoltzTraP2, band interpolation and Boltzmann transport (4 atoms, 2 bands, 641 irreducible k-points): 8 s on 4 vCPUs (AMD EPYC).", "Together these used 6.7 vCPU-minutes."]}}